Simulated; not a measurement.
{"formula": "Hg2SnS", "space_group": "P2_1/m", "property": "optical response and colour of a metal", "method": {"name": "r²SCAN+rVV10", "program": "dft", "known_error": "In our tests on 21 metals, its reflectance near 633 nm missed the measured one by 4 percentage points in the median, but by 19 to 28 in copper, TiN and AuAl₂, and in an earlier test by 38 in VN."}, "notes": ["The spectrum is that of independent particles, without local fields or spin–orbit coupling. The free electrons' damping isn't calculated, but taken as 0.1 eV. The transitions between bands are smeared by 0.1 eV, and their lifetimes, which would smooth peaks and dips, are left out.", "A reflectance is a flat surface's at normal incidence, and the colour is that of its mirror reflection in daylight. They and ε are means over polarisations. The film is free-standing and has that mean ε, and the sunlight is AM1.5G. The sphere is far smaller than the wavelength, and a value for a range is a mean over photon energy. The dip is the lowest clear local minimum from 390 to 750 nm, and its place is only rough.", "The lowest plasmon is taken as the first energy at which ε₁ rises through zero with an ε₂ under 2, or under 5 if that zero is sharp. The strongest peak of energy loss can lie far higher. Over 8 eV ε₁ often grazes zero, so the plasmon can be many eV wide, and another zero could have counted. Its energy hasn't been tested against measurement."], "caution": "The crystal's structure or ground state is in some doubt; see the notes after the results.", "values": {"unscreened_plasma_energy_of_free_electrons_eV": 3.0, "least_unscreened_plasma_energy_over_polarisations_eV": 2.06, "polarisation_of_plasmon_and_onset": "in the direction in which the crystal conducts best", "lowest_plasmon_eV": 12.37, "interband_onset_eV": null, "reflectance_percent": {"450 nm": 51, "550 nm": 50, "633 nm": 53, "650 nm": 53}, "permittivity_at_633_nm": {"ε1": 6.4, "ε2": 24}, "dip_in_reflectance": {"wavelength_nm": 520, "reflectance_percent": 49}, "interband_ε2": {"0.5 eV": 17, "0.75 eV": 12, "1 eV": 15, "1.25 eV": 13, "1.5 eV": 18, "2 eV": 23, "3 eV": 16, "5 eV": 5.5}, "colour_CIELAB": {"L*": 76, "a*": 3, "b*": 0, "C*": 3}, "sunlight_absorbed_by_an_opaque_piece_percent": 51, "daylight_through_a_10_nm_film_percent": 23, "width_of_hyperbolic_range_eV": 0.0, "absorption_of_a_small_sphere_in_water_um2_per_um3": {"400 to 700 nm": 12, "700 to 1350 nm": 3.9}, "mean_interband_ε2_from_800_to_2500_nm": 14}, "structure": {"cell": {"a": 4.249, "b": 4.044, "c": 12.113, "beta": 101.66}, "sites": [["Hg", "2e", -0.015, 0.25, 0.1025], ["Hg", "2e", 0.4878, 0.25, 0.8529], ["Sn", "2e", 0.8891, 0.25, 0.624], ["S", "2e", 0.704, 0.25, 0.405]], "relaxed_in": "r²SCAN+rVV10", "starting_structure": "a calculated one from the Alexandria database"}, "ground_state": {"method": "r²SCAN+rVV10", "program": "dft", "energy_above_hull_meV_per_atom": 46, "magnetic_order": "none"}, "notes_on_the_results": {"notes": ["The free electrons' plasma energy is 3.00 eV (3.5 along b, 3.2 along a and 2.1 perpendicular to the ab plane). The plasmon is given for light polarised in the direction in which the crystal conducts best. That polarisation's ε₁ first rises through zero at 0.70 eV, but with an ε₂ of 19 that is too damped to count as a plasmon. The lowest zero that is sharp, or has little loss, is the plasmon at 12.37 eV.", "Up to 8 eV, the mean ε₂ of the transitions between bands has a local peak of 24 at 1.8 eV. For light polarised in the direction in which the crystal conducts best, the ε₂ of the transitions between bands is already over 1 at 0.3 eV, the lowest energy that is looked at, so no onset is given. A clear window, in which it stays under 1 just above the plasmon, is looked for only where the plasmon lies under 5 eV.", "At 633 nm, by axis, ε is 2.8 + 30i at 3° from a, 3.1 + 27i along b and 13 + 15i nearly perpendicular to the ab plane. Depending on the polarisation, the reflectance runs from 44 to 59%, a contrast of 15 points.", "The absorption of a small sphere of it in water has no strong, clear peak between 0.5 and 5 eV, but rises to 97 μm² per μm³ by 5 eV. The sphere's plasmon needs ε₁ near −3.5 and a small ε₂.", "From 2.09 eV to 3.62 eV, ε₁ is negative for one polarisation and positive for another, and that is the widest of several such stretches. But to count as hyperbolic it has to be larger in size than ε₂ in both, and no such range is 0.05 eV wide. Within that stretch it comes nearest at 3.28 eV, where ε is −5.0 + 14i along a and 5.4 + 15i perpendicular to the ab plane.", "The remaining notes are on the crystal's structure and ground state.", "The crystal's relaxation moved far from the starting structure."]}, "run_times": {"this_property": ["r²SCAN+rVV10 single point with independent-particle optics (8 atoms, 288 k-points, 119 bands, k·p interpolation between the k-points): 50 s on 16 vCPUs (Intel Xeon)."]}}